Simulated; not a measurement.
{"formula": "K2SnGeCl6", "space_group": "R3", "property": "orbital make-up of the electronic states", "method": {"name": "r²SCAN+rVV10, with Löwdin's projections of the states", "program": "our DFT code", "known_error": "In our tests on 61 crystals, our DFT code and VASP agreed within 0.05 eV on a centre and 1 point on a share nine times in ten, but another choice of orbitals often changes a share by 10 to 60% of itself, and typically moves a centre by 0.1 eV, or by 0.3 for an early metal's d and 0.7 for a metal's p."}, "notes": ["Our DFT code projects the states on free atoms' orbitals, made orthogonal by Löwdin's method, and our own script averages over energy, so counts and shares are approximate.", "A shell's centre is the mean energy of the middle 80% of its filled states, over all its element's atoms, and its marks are the means around their 10% and 90% points. Its count includes its share of the bonds, so a formally empty shell has one too.", "Energies are from the valence-band top, and states are counted down to −17 eV. A shell may have gaps between its marks, so its centre is a mean and needn't be a level. Weight in a distant band can pull a mark far out, and the centre too.", "The shares of the highest filled and the lowest empty state are means over any states that are degenerate with them. Those within 0.3 eV can differ, since a flatter band nearby can outweigh that state.", "The rest of the states lies in shells that aren't named, such as most elements' outer s, or in no orbital, as between the atoms. Most metals' empty p shells aren't projected on, so their neighbours' counts and shares take in part of that weight.", "These states are calculated without spin–orbit coupling, which would split Sn 5p.", "The remaining notes are on the crystal's structure and ground state.", "The gap of a halide in r²SCAN+rVV10 is typically 25 to 35% too narrow, by our tests.", "With spin–orbit coupling a gap in r²SCAN+rVV10 is usually too narrow, so it needn't be nearer the real one than the gap without."], "values": {"filled_shells": {"K 3p": {"electrons_per_atom": 6.0, "centre_eV": -13.41, "lower_mark_eV": -13.5, "upper_mark_eV": -13.4}, "Sn 5s": {"electrons_per_atom": 1.9, "centre_eV": -5.17, "lower_mark_eV": -9.2, "upper_mark_eV": -0.9}, "Sn 5p": {"electrons_per_atom": 1.5, "centre_eV": null, "lower_mark_eV": null, "upper_mark_eV": -1.6}, "Ge 4s": {"electrons_per_atom": 1.9, "centre_eV": -6.36, "lower_mark_eV": -11.1, "upper_mark_eV": -1.2}, "Ge 4p": {"electrons_per_atom": 1.6, "centre_eV": null, "lower_mark_eV": null, "upper_mark_eV": -1.7}, "Cl 3p": {"electrons_per_atom": 5.5, "centre_eV": -3.29, "lower_mark_eV": -5.0, "upper_mark_eV": -2.3}}, "shares_within_0.3_eV_of_the_valence_band_top_percent": {"Cl 3p": 51, "Sn 5s": 19, "Ge 4s": 15, "Ge 4p": 6, "Sn 5p": 6, "the rest": 2}, "shares_within_0.3_eV_of_the_conduction_band_bottom_percent": {"Sn 5p": 38, "Ge 4p": 35, "Cl 3p": 10, "the rest": 16}, "shares_of_the_highest_filled_state_percent": {"Cl 3p": 52, "Sn 5s": 20, "Ge 4s": 16, "Ge 4p": 6, "Sn 5p": 5, "the rest": 1}, "shares_of_the_lowest_empty_state_percent": {"Sn 5p": 42, "Ge 4p": 38, "Cl 3p": 8, "the rest": 12}}, "structure": {"cell": {"a": 7.369, "c": 19.952}, "sites": [["K", "3a", 0, 0, 0], ["K", "3a", 0, 0, 0.5005], ["Sn", "3a", 0, 0, 0.7054], ["Ge", "3a", 0, 0, 0.2082], ["Cl", "9b", 0.0171, 0.6182, 0.4407], ["Cl", "9b", 0.0376, 0.4108, 0.9375]], "relaxed_in": "r²SCAN+rVV10", "starting_structure": "a calculated one from the Alexandria database"}, "ground_state": {"method": "r²SCAN+rVV10", "program": "our DFT code", "energy_above_hull_meV_per_atom": 56, "magnetic_order": "none"}, "notes_on_the_results": {"notes": ["Part of Sn 5p lies far down, among the s bands, which pull its lower mark down to −15.6 eV, and can pull its centre too, which comes out at −5.48 eV, so neither is given as a value.", "Part of Ge 4p lies far down, among the s bands, which pull its lower mark down to −15.7 eV, and can pull its centre too, which comes out at −5.72 eV, so neither is given as a value.", "The highest energy at which K 3p holds most of the states is −13.31 eV, and the next band begins 4.80 eV above that."]}, "run_times": {"this_property": ["Our DFT code, r²SCAN+rVV10 single point with density of states (10 atoms, 4×4×4 k-mesh, 9×9×9 k-mesh for the density of states): 47 s on 16 vCPUs (Intel Xeon)."]}}